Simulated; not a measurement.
{"series": "Reduction of Ge(IV) with n × fluoride, at a net charge of 0, to Ge(II), with a proton for each electron", "what_changes": "the number of ligands, n", "about": "These values are gathered from the members' own records, and the series may have further members that aren't given here. A pair of members is compared in the methods that have both. The methods disagree on it if two put it in opposite orders, each by more than any stated margin, and it's otherwise too close to tell if one is within that margin. Signs are counted likewise. A percentage is null where the mean size is within the margin. Agreement between methods doesn't show that they're right.", "quantities": [{"quantity": "standard potential against the hydrogen electrode, in V, with 12 outer waters", "methods_and_checks": ["Single points in def2-TZVPD and SMD water, with any CCSD(T) in a local approximation (DLPNO) and near its basis limit, on B3LYP-D4's structures and vibrations of the lowest forms that a learned potential proposed, at 25 °C. Any CCSD(T) has ωB97M-V's outer waters. All methods share their arrangements, which scatter by about 6 kJ/mol a solute, so small differences between members may be chance. Against 76 potentials that were measured, or follow from measured constants, ωB97M-V's values with 12 outer waters were 0.20 V off on average (34% of their mean size), with a mean error of +0.12. The other methods' average misses were: PBE0-D3(BJ) 0.19, r²SCAN-D4 0.31, CCSD(T) 0.08 (on 12). Between like-charged cases that differ only in the ion or the ligand, the 104 changes were off by 35% of their measured mean size, and 96% of the 83 of 0.2 V or more had the right sign. Within one oxidation state, the 46 changes were off by 14% of their measured mean size, and 100% of the 35 of 0.2 V or more had the right sign. The check of ωB97M-V, whose marks were 0.3 V, 50% and 85%, was passed."], "members": [{"member": "n = 1", "note": "[GeF(OH)₃(H₂O)] + 2 H⁺ + 2 e⁻ ⇌ [GeF(OH)(H₂O)] + 2 H₂O.", "ωB97M-V": -0.23, "PBE0-D3(BJ)": -0.17, "r²SCAN-D4": -0.3}, {"member": "n = 2", "note": "[GeF₂(OH)₂(H₂O)₂] + 2 H⁺ + 2 e⁻ ⇌ [GeF₂(H₂O)] + 3 H₂O.", "ωB97M-V": -0.14, "PBE0-D3(BJ)": -0.05, "r²SCAN-D4": -0.25, "CCSD(T)": -0.02}], "agreement": {"margin": 0.05, "all methods": {"on_each_member's_sign": {"agree": 1, "disagree": 0, "too_close_to_tell": 1}, "on_each_pair's_order": {"agree": 0, "disagree": 0, "too_close_to_tell": 1}}, "PBE0-D3(BJ) against ωB97M-V": {"on_each_member's_sign": {"agree": 1, "disagree": 0, "too_close_to_tell": 1}, "on_each_pair's_order": {"agree": 1, "disagree": 0}, "mean_difference": 0.075, "mean_absolute_difference_as_percent_of_the_mean_size": 40.5, "mean_absolute_difference_in_changes_between_members_as_percent_of_their_mean_size": 33.3}, "r²SCAN-D4 against ωB97M-V": {"on_each_member's_sign": {"agree": 2, "disagree": 0}, "on_each_pair's_order": {"agree": 0, "disagree": 0, "too_close_to_tell": 1}, "mean_difference": -0.09, "mean_absolute_difference_as_percent_of_the_mean_size": 48.6, "mean_absolute_difference_in_changes_between_members_as_percent_of_their_mean_size": 44.4}}}, {"quantity": "standard potential against the hydrogen electrode, in V, with no outer waters", "methods_and_checks": ["Single points in def2-TZVPD and SMD water, with any CCSD(T) in a local approximation (DLPNO) and near its basis limit, on B3LYP-D4's structures and vibrations of the lowest forms that a learned potential proposed, at 25 °C. Each species' form was chosen by ωB97M-V, allowing for outer waters, and so needn't be its lowest without them, or in another method. Against 76 potentials that were measured, or follow from measured constants, ωB97M-V's values with no outer waters were 0.47 V off on average (83% of their mean size), with a mean error of +0.43. The other methods' average misses were: PBE0-D3(BJ) 0.36, r²SCAN-D4 0.27, LC-ωPBE-D3(BJ) 0.44, CCSD(T) 0.29 (on 12). Between like-charged cases that differ only in the ion or the ligand, the 104 changes were off by 29% of their measured mean size, and 99% of the 83 of 0.2 V or more had the right sign. Within one oxidation state, the 46 changes were off by 18% of their measured mean size, and 100% of the 35 of 0.2 V or more had the right sign. The check of ωB97M-V, whose marks were 0.3 V, 50% and 85%, was missed."], "members": [{"member": "n = 1", "note": "[GeF(OH)₃(H₂O)] + 2 H⁺ + 2 e⁻ ⇌ [GeF(OH)(H₂O)₂] + H₂O.", "ωB97M-V": -0.21, "PBE0-D3(BJ)": -0.22, "r²SCAN-D4": -0.34, "LC-ωPBE-D3(BJ)": -0.33, "CCSD(T)": -0.17}, {"member": "n = 2", "note": "[GeF₂(OH)₂(H₂O)₂] + 2 H⁺ + 2 e⁻ ⇌ [GeF₂(H₂O)] + 3 H₂O.", "ωB97M-V": 0.06, "PBE0-D3(BJ)": 0.07, "r²SCAN-D4": -0.11, "LC-ωPBE-D3(BJ)": -0.02, "CCSD(T)": 0.18}], "agreement": {"margin": 0.05, "all methods": {"on_each_member's_sign": {"agree": 1, "disagree": 1}, "on_each_pair's_order": {"agree": 1, "disagree": 0}}, "PBE0-D3(BJ) against ωB97M-V": {"on_each_member's_sign": {"agree": 2, "disagree": 0}, "on_each_pair's_order": {"agree": 1, "disagree": 0}, "mean_difference": 0.0, "mean_absolute_difference_as_percent_of_the_mean_size": 7.4, "mean_absolute_difference_in_changes_between_members_as_percent_of_their_mean_size": 7.4}, "r²SCAN-D4 against ωB97M-V": {"on_each_member's_sign": {"agree": 1, "disagree": 1}, "on_each_pair's_order": {"agree": 1, "disagree": 0}, "mean_difference": -0.15, "mean_absolute_difference_as_percent_of_the_mean_size": 111.1, "mean_absolute_difference_in_changes_between_members_as_percent_of_their_mean_size": 14.8}, "LC-ωPBE-D3(BJ) against ωB97M-V": {"on_each_member's_sign": {"agree": 1, "disagree": 0, "too_close_to_tell": 1}, "on_each_pair's_order": {"agree": 1, "disagree": 0}, "mean_difference": -0.1, "mean_absolute_difference_as_percent_of_the_mean_size": 74.1, "mean_absolute_difference_in_changes_between_members_as_percent_of_their_mean_size": 14.8}, "CCSD(T) against ωB97M-V": {"on_each_member's_sign": {"agree": 2, "disagree": 0}, "on_each_pair's_order": {"agree": 1, "disagree": 0}, "mean_difference": 0.08, "mean_absolute_difference_as_percent_of_the_mean_size": 59.3, "mean_absolute_difference_in_changes_between_members_as_percent_of_their_mean_size": 29.6}}}]}